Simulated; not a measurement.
{"formula": "C9H6CoN6O2", "space_group": "C2/m", "property": "band gap", "method": {"name": "HSE06, without phonons or spin–orbit coupling", "program": "dft", "known_error": "In our tests on 44 magnetic insulators of 3d metals, HSE06 missed the measured gap, mostly an edge of absorption, by 0.7 eV on average, and was usually too wide."}, "notes": ["The least direct gap is taken within one spin.", "Excitations within a partly filled d shell can absorb light far below this gap.", "Coordinates of k are in the reciprocal axes of the conventional cell.", "The remaining notes are on the crystal's structure and ground state.", "r²SCAN makes azides too stable beside N₂. So an azide can seem stable though the real one would release energy by giving off N₂.", "r²SCAN+rVV10 can choose the wrong magnetic order, or give one to a crystal that really has none."], "caution": "The crystal's structure or ground state is in some doubt; see the notes after the results.", "values": {"band_gap_eV": 3.12, "gap_type": "indirect", "valence_top_at": "zone-boundary point k = (1, 0, −0.5)", "conduction_bottom_at": "zone-boundary point k = (0, 0, 0.5)", "least_direct_gap_eV": 3.15, "least_direct_gap_at": "zone-boundary point k = (0, 0, 0.5)"}, "structure": {"cell": {"a": 14.228, "b": 7.04, "c": 11.25, "beta": 117.32}, "sites": [["Co", "4e", 0.25, 0.25, 0], ["C", "4i", 0.1247, 0, 0.3659], ["C", "4i", 0.1312, 0, 0.6169], ["C", "4i", 0.1443, 0, 0.7567], ["C", "8j", 0.1238, 0.1719, 0.4267], ["C", "8j", 0.1272, 0.1705, 0.5517], ["C", "8j", 0.1454, 0.1535, 0.1788], ["O", "8j", 0.151, 0.1596, 0.811], ["N", "4i", 0.1324, 0, 0.244], ["N", "4i", 0.3393, 0, 0.0259], ["N", "4i", 0.4301, 0, 0.1082], ["N", "4i", 0.4827, 0, 0.8114], ["N", "8j", 0.1646, 0.0976, 0.0814], ["H", "8j", 0.12, 0.3055, 0.3773], ["H", "8j", 0.1272, 0.3027, 0.6012], ["H", "8j", 0.1389, 0.2993, 0.2028]], "relaxed_in": "r²SCAN+rVV10", "starting_structure": "a measured one from the Crystallography Open Database"}, "ground_state": {"method": "r²SCAN+rVV10", "program": "dft", "energy_above_hull_meV_per_atom": 270, "band_gap_eV": 1.5, "magnetic_order": "ferromagnetic", "kind_of_order_is_decided_in_this_method": false}, "notes_on_the_results": {"notes": ["Both edges belong to the majority spin.", "The remaining notes are on the crystal's structure and ground state.", "The magnetic order is undecided, since the lowest states are too close to rank with confidence."]}, "run_times": {"this_property": ["HSE06 single point with band energies (48 atoms, 15 k-points, bands at 5 k-points, spin-polarised): 96 s on 16 vCPUs (AMD EPYC)."]}}